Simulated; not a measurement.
{"material": "amorphous Sn₅₇Zn₄₃ oxide", "family": "amorphous oxide semiconductors", "design": {"base": "Sn", "second": "Zn", "second_percent": 43, "third": null, "third_percent": 0, "fourth": null, "fourth_percent": 0}, "nominal_atomic_percent": {"O": 61.09, "Sn": 22.18, "Zn": 16.73}, "method": "The learned potential PET-MAD-S 1.6 cooled 6 melts of about 99 atoms (starting temperature 3200 to 3600 K) at 70 to 220 K/ps, with its pressure corrected to DFT's, to 45% of their starting temperature, and then to 300 K in a few ps. r²SCAN+rVV10 then relaxed each glass's atoms and volume at 0 K. Springs kept the hot anions from pairing. So fast a quench leaves more disorder than a real glass has, and the composition may really crystallise or unmix. VASP then calculated the cells in r²SCAN+rVV10 at one k-point, without spin. A cell counts as relaxed if no force is over 0.15 eV/Å. A learned potential proposes how the ions follow a strain or a field, and directions in which it slides are pinned. That can leave one cell's modulus a fifth too high. The moduli are Voigt's averages, an upper bound. Neighbours are counted within 1.32 times the cation's usual distance to its three nearest anions, and their means are over the cations. The mean bond length averages each kind of bond's median. The formation energy is from the elements' crystals and molecules, whose runs had their own cutoff and k-meshes, with no correction. The electrons' responses are plain r²SCAN's. ε∞ is from our DFT code, by perturbation theory on a 3×3×3 mesh, with the cells as VASP had relaxed them. The ions' part of κ is VASP's, with Born charges from a finite field at one k-point. The spectrum is VASP's, of independent electrons on a 3×3×3 mesh, with the empty bands raised by HSE06's shift. Tauc's line is fitted where α is 30,000 to 200,000 per cm, and no gap is given where it ends well below the cells' lowest transitions. The index is at 633 nm, from our DFT code's ε∞, with that spectrum's dispersion.", "check_against_measurements": {"summary": "Against measurements on dense films and bulk glasses of oxides and oxynitrides, this method's mean error, and its root-mean-square error in a change, were: density 1% low and 5% (45 cases); Young's modulus 18% low and 21% (29 cases); index 1% high and 3% (34 cases); dielectric constant κ 3% low and 37% (76 cases); Tauc gap 13% low and 23% (31 cases, and 1 with no value). Over amorphous materials of all sorts, they were 1% high and 2% for 50 bond lengths, and 1% high and 13% for 53 coordination numbers. No formation energy or thermal conductivity was compared. Those cases had ε∞ from VASP's finite field at one k-point, so the index and κ with our DFT code's ε∞ haven't been compared with measurements.", "properties": {"density": {"bar": "met", "least_change_taken_as_resolved": "12%"}, "Young's modulus": {"bar": "missed, with an error in a change of 21% (23% among films), against a bar of 11% and 64% for predicting no change", "least_change_taken_as_resolved": "26%"}, "refractive index": {"bar": "missed, with an error in a change of 4.1% among films, against a bar of 3.5% and 19% for predicting no change", "least_change_taken_as_resolved": "7%"}, "dielectric constant κ": {"bar": "missed, with an error in a change of 37% (45% among films), against a bar of 15% and 90% for predicting no change", "least_change_taken_as_resolved": "57%"}, "mean bond length": {"bar": "missed, with an error in a change of 2.7% among films, against a bar of 2% and 22% for predicting no change", "least_change_taken_as_resolved": "4%"}, "mean coordination number": {"bar": "missed, with an error in a change of 13% (15% among films), against a bar of 10% and 69% for predicting no change", "least_change_taken_as_resolved": "17%"}}}, "density_g_per_cm3": {"mean": 6.356, "standard_error": 0.029, "cells": 6}, "youngs_modulus_gpa": {"mean": 122.559, "standard_error": 3.408, "cells": 6}, "refractive_index": {"mean": 2.142, "standard_error": 0.011, "cells": 4}, "static_dielectric_constant": {"mean": 15.2, "standard_error": 0.154, "cells": 4}, "mean_coordination": {"mean": 5.272, "standard_error": 0.015, "cells": 6}, "mean_bond_length_angstrom": {"mean": 2.042, "standard_error": 0.003, "cells": 6}, "formation_energy_ev_per_atom": {"mean": -1.705, "standard_error": 0.007, "cells": 6}, "reuss_lower_bound_on_youngs_modulus_gpa": 113.578, "neighbours": {"O": {"Sn": {"number": 2.135, "median_distance_angstrom": 2.068}, "Zn": {"number": 1.225, "median_distance_angstrom": 1.998}}, "Sn": {"O": {"number": 5.886, "median_distance_angstrom": 2.068}}, "Zn": {"O": {"number": 4.46, "median_distance_angstrom": 1.998}}}, "notes_on_the_results": {"remarks": ["1 of the 6 melts showed Bragg peaks at first, and ended amorphous only when cooled again, faster.", "HSE06's highest filled and lowest empty levels at Γ, which may be a defect's, lie 2.45, 2.04, 2.53, 2.28 eV apart in the cells. It puts the six levels on each side of the gap 1.19 eV further apart, on average, than r²SCAN does.", "No Tauc gap is given, since the fitted line ends below the cells' lowest transitions.", "The cells' own indices are 2.123, 2.169, 2.125, 2.152, and those cells' mean density is 6.345 g/cm³."]}, "run_times": ["r²SCAN response to a field in our DFT code, 4 runs (98 to 100 atoms): 26 to 33 s each on one H100."]}